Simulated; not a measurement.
{"formula": "Sc3CBi", "space_group": "Cmcm", "property": "electric field gradients and quadrupole couplings", "method": {"name": "r²SCAN", "program": "dft", "known_error": "In our tests on 74 crystals, 83 quadrupole couplings of various elements lay typically 10% from the measured ones, and within 25% four times in five, though small ones can be far off."}, "notes": ["The gradients are for atoms at rest. Vzz is the tensor's principal value of largest size. A coupling is the size of eQVzz/h, for the isotope's tabulated quadrupole moment Q (Stone, IAEA, INDC(NDS)-0833, 2021, and for Bi arXiv:2503.19488). A site's number counts its element's sites in the structure's order. The gradients are calculated with harder PAW data than usual, which can change the gradients at elements other than Bi by about a tenth.", "Spin–orbit coupling is left out, which can move the gradients at and beside Bi. In our tests it moved some heavy elements' by next to nothing, and Bi's in Bi₂Se₃ by over half."], "caution": "Some of these results are doubtful; see the notes after them.", "values": {"sites": {"Sc1": {"Vzz_1e21_V_per_m2": 8.47, "asymmetry": 0.99, "isotope": "45Sc", "quadrupole_coupling_size_MHz": 45.0, "highest_NQR_line_MHz": 8.65}, "Sc2": {"Vzz_1e21_V_per_m2": 2.46, "asymmetry": 0.73, "isotope": "45Sc", "quadrupole_coupling_size_MHz": 13.1, "highest_NQR_line_MHz": 2.64}, "C": {"Vzz_1e21_V_per_m2": 0.41, "asymmetry": 0.55}, "Bi": {"Vzz_1e21_V_per_m2": 41.6, "asymmetry": 0.47, "Vzz_axis": "along a", "isotope": "209Bi", "quadrupole_coupling_size_MHz": 424, "highest_NQR_line_MHz": 69.5}}}, "structure": {"cell": {"a": 3.526, "b": 12.318, "c": 9.103}, "sites": [["Sc", "4c", 0, 0.0323, 0.25], ["Sc", "8f", 0, 0.384, 0.039], ["C", "4a", 0, 0, 0], ["Bi", "4c", 0, 0.7476, 0.25]], "relaxed_in": "r²SCAN", "starting_structure": "a calculated one from the Alexandria database"}, "ground_state": {"method": "r²SCAN", "program": "dft", "energy_above_hull_meV_per_atom": 19, "magnetic_order": "none"}, "notes_on_the_results": {"notes": ["By Löwdin's projections, Bi's p orbital along the axis of Vzz holds 1.18 electrons, and the two across it 1.39 each on average. These counts move charge from anions to cations, so they compare only between sites with like neighbours, and to about 0.03 electron. In our tests such counts followed large changes of a gradient, but not always those of about 10%.", "At Sc1, Sc2 and C, a coarser mesh of k-points may change the gradient by up to a quarter, or by 0.04 × 10²¹ V/m² where it is small.", "Where the asymmetry is near 1, Vzz's sign and axis say little.", "The remaining notes are on the crystal's structure and ground state.", "The crystal lies 19 meV per atom above another structure of this formula, one from OQMD in space group Pm-3m."]}, "run_times": {"this_property": ["r²SCAN single point with electric field gradients, 2 runs (10 atoms, 800 eV cutoff): 39 s (960 k-points) and 73 s (2,100 k-points) on 16 vCPUs (Intel Xeon).", "r²SCAN single point (10 atoms, 432 k-points): 45 s on 4 vCPUs (Intel Xeon).", "Together these used 33 vCPU-minutes."]}}